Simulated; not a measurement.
{"formula": "CdP2", "space_group": "P4_32_12", "property": "surface energy and band edges", "of": {"face": "(1 0 1)", "termination": "CdP, with P at 0.69 Å beneath it as cut"}, "method": {"name": "r²SCAN on a slab, with HSE06 for the band edges that are marked so", "program": "dft", "known_error": "In our tests on ten faces, ionisation energies were on average 0.4 eV off in HSE06 and 0.8 in r²SCAN, and up to 1.1 and 1.7 too low (MgO), and seven faces' affinities 0.3 and 0.4 eV off on average, and up to 0.9 and 1.2; the surface energy is untested."}, "notes": ["The band edges given are the crystal's own.", "Broken P–P bonds may be left dangling, and a face that rebonds can have a far lower energy and other band edges.", "The surface stress is rough: in our test on one face of a metal, it went from 0.8 to 1.9 N/m with the mesh and the thickness.", "The cut parts a slightly buckled plane of atoms, and a face that ends in the whole plane can have very different values.", "The cut breaks 9.2 Cd–P (2.55 to 2.60 Å) and 1.8 P–P (2.22 Å) bonds per nm², for the two new faces together.", "The slab is bare and stoichiometric. A learned potential (PET-OMat) chose its cut and starting positions, from which r²SCAN relaxed it, with its middle held. A reconstruction may have been missed.", "The remaining notes are on the crystal's structure and ground state.", "The gap in r²SCAN is typically 20 to 30% too narrow, by our tests."], "caution": "Some of these results are doubtful; see the notes after them.", "values": {"surface_energy_J_per_m2": 0.74, "ionisation_energy_eV": 5.3, "electron_affinity_eV": 3.64, "ionisation_energy_hse06_eV": 5.51, "electron_affinity_hse06_eV": 3.37, "work_function_eV": 4.95, "gap_at_face_eV": 0.0, "tensile_surface_stress_averaged_over_directions_N_per_m": 0.8, "outer_atoms_move_out_from_slab_middle_A": {"Cd": -0.68, "P": 0.0}}, "structure": {"cell": {"a": 5.317, "c": 19.838}, "sites": [["Cd", "8b", 0.1264, 0.3477, 0.2016], ["P", "8b", 0.0202, 0.0231, 0.626], ["P", "8b", 0.1925, 0.7147, 0.4348]], "relaxed_in": "r²SCAN", "starting_structure": "a calculated one from the Materials Project", "slab": {"atoms": 72, "thickness_A": 15.4, "surface_cell": {"a": 5.32, "b": 20.54, "gamma": 90.0}}}, "ground_state": {"method": "r²SCAN", "program": "dft", "energy_above_hull_meV_per_atom": 0, "magnetic_order": "none"}, "notes_on_the_results": {"notes": ["Relaxing moves Cd atoms by up to 1.2 Å, so the values are of a face that has rearranged, and may no longer end as it was cut.", "The face has states of its own at the Fermi level. Moments or a larger reconstruction could open a gap and lower the energy.", "HSE06 was run on a mesh that is coarse for a slab with no gap, so its band edges are less sure.", "Another cut of this face gives 0.73 J/m²."]}, "run_times": {"this_property": ["The learned potential PET-OMat, first guess at the structure, which DFT may not use (24 atoms): 11 s on 4 vCPUs (AMD EPYC).", "The learned potential PET-OMat, screening and relaxations of candidate slabs, 4 runs: from 99 s (at most 128 atoms, 1 face) to 6.2 min (at most 128 atoms, 13 faces) on 16 vCPUs (AMD EPYC), summing to 14 min.", "r²SCAN relaxation in a fixed cell, 10 runs (cell with vacuum): from 16 s (24 atoms, 16 k-points, 4 steps) to 6.6 min (120 atoms, 14 k-points, 7 steps) on 16 vCPUs (AMD EPYC), summing to 20 min.", "r²SCAN single point, 4 runs (24 atoms): from 19 s (9 k-points, cell with vacuum) to 49 s (84 k-points) on 4 vCPUs (AMD EPYC), summing to 2.0 min.", "r²SCAN single point, 12 runs: from 18 s (48 atoms, 4 k-points, cell with vacuum) to 5.6 min (120 atoms, 33 k-points, cell with vacuum) on 16 vCPUs (AMD EPYC), summing to 19 min.", "r²SCAN single point with band energies, 3 runs (cell with vacuum): from 57 s (48 atoms, 16 k-points, bands at 24 k-points) to 11 min (120 atoms, 33 k-points, bands at 13 k-points) on 16 vCPUs (AMD EPYC), summing to 14 min.", "r²SCAN single point with band energies, 2 runs (24 atoms, bands at 1 k-point): 16 s (16 k-points) and 19 s (18 k-points) on 4 vCPUs (AMD EPYC).", "HSE06 single point with band energies (24 atoms, 18 k-points, bands at 4 k-points): 69 s on 16 vCPUs (AMD EPYC).", "HSE06 single point, 3 runs (cell with vacuum): from 3.9 min (24 atoms, 9 k-points) to 81 min (48 atoms, 4 k-points) on 16 vCPUs (AMD EPYC), summing to 2.5 h.", "HSE06 single point (72 atoms, 4 k-points, cell with vacuum): 1.9 h on 32 vCPUs (AMD EPYC).", "Together these used 118 vCPU-hours.", "These runs were for 4 cuts of its faces together."]}}